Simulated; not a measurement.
{"formula": "WFe2Pt", "space_group": "P4/mmm", "property": "orbital make-up of the electronic states", "method": {"name": "r²SCAN, with Löwdin's projections of the states", "program": "our DFT code", "known_error": "In our tests on 61 crystals, our DFT code and VASP agreed within 0.05 eV on a centre and 1 point on a share nine times in ten, but another choice of orbitals often changes a share by 10 to 60% of itself, and typically moves a centre by 0.1 eV, or by 0.3 for an early metal's d and 0.7 for a metal's p."}, "notes": ["Our DFT code projects the states on free atoms' orbitals, made orthogonal by Löwdin's method, and our own script averages over energy, so counts and shares are approximate.", "A shell's centre is the mean energy of the middle 80% of its filled states, over all its element's atoms, and its marks are the means around their 10% and 90% points. Its count includes its share of the bonds, so a formally empty shell has one too.", "Energies are from the Fermi level, and states are counted down to −12 eV, or −17 for W 5d. A shell may have gaps between its marks, so its centre is a mean and needn't be a level. Weight in a distant band can pull a mark far out, and the centre too.", "Densities of states are of both spins, and are converged to about 5%, except beside narrow peaks and in dips. Those at the Fermi level are averaged over about 0.1 eV, so beside a steep edge they take in its tail.", "The rest of the states lies in shells that aren't named, such as most elements' outer s, or in no orbital, as between the atoms. Most metals' empty p shells aren't projected on, so their neighbours' counts and shares take in part of that weight.", "These states are calculated without spin–orbit coupling, which would split Pt 5d and W 5d.", "The remaining notes are on the crystal's structure and ground state.", "r²SCAN puts the magnetic metals Cr, Fe and Co too low in energy beside many of their compounds, so one that has been made can seem unstable, most of all where that element is among its competing phases.", "r²SCAN can give a metal moments that are too large, or that the real one lacks, and can choose the wrong order."], "structure": {"cell": {"a": 3.927, "c": 3.487}, "sites": [["W", "1a", 0, 0, 0], ["Fe", "2e", 0, 0.5, 0.5], ["Pt", "1c", 0.5, 0.5, 0]], "relaxed_in": "r²SCAN", "starting_structure": "a calculated one from the Alexandria database"}, "values": {"filled_shells": {"W 5d": {"electrons_per_atom": 5.1, "centre_eV": -3.13, "lower_mark_eV": -6.1, "upper_mark_eV": -0.7}, "Fe 3d": {"electrons_per_atom": 6.7, "centre_eV": -2.81, "lower_mark_eV": -5.3, "upper_mark_eV": -0.8}, "Pt 5d": {"electrons_per_atom": 8.8, "centre_eV": -4.66, "lower_mark_eV": -6.3, "upper_mark_eV": -2.1}}, "states_at_the_fermi_level_per_eV_per_atom": 0.63, "mean_states_per_eV_per_atom_in_ranges_from_the_fermi_level": {"−1.5 to 0 eV": 0.86, "−0.3 to 0 eV": 0.58, "0 to 0.3 eV": 0.69, "0 to 1.5 eV": 0.91}, "shares_at_the_fermi_level_percent": {"Fe 3d": 43, "W 5d": 34, "Pt 5d": 13, "the rest": 10}, "states_at_the_fermi_level_per_eV_per_atom_of_its_element": {"W 5d": 0.86, "Fe 3d": 0.55, "Pt 5d": 0.33}}, "ground_state": {"method": "r²SCAN", "program": "our DFT code", "energy_above_hull_meV_per_atom": 195, "magnetic_order": "antiferromagnetic"}, "notes_on_the_results": {"notes": ["Within 1.5 eV of the Fermi level the density of states, per eV and atom and averaged over about 0.1 eV, is highest (1.73) at +1.45 eV. Within 1.5 eV of the Fermi level it is lowest (0.57) at −0.15 eV."]}, "run_times": {"this_property": ["Our DFT code, r²SCAN single point with density of states (8 atoms, 405 k-points, 2,890-point k-mesh for the density of states, spin-polarised): 12 s on 16 vCPUs (AMD EPYC)."]}}